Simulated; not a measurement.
{"material": "amorphous Mo₇₂W₁₆Si₁₂", "family": "amorphous metals", "design": {"base": "Mo", "second": "Si", "second_percent": 12, "third": "W", "third_percent": 16, "fourth": null, "fourth_percent": 0}, "nominal_atomic_percent": {"Mo": 72.0, "Si": 12.0, "W": 16.0}, "method": "One cell of this glass, which learned potentials quenched from the melt and DFT then relaxed. One cell's values scatter about the glass's. So fast a quench leaves more disorder than a real glass has, and the composition may really crystallise or unmix. VASP then calculated the cells in r²SCAN at one k-point, without spin. A cell counts as relaxed if no force is over 0.15 eV/Å. A learned potential proposes how the ions follow a strain, and directions in which it slides are pinned. That can leave one cell's modulus a fifth too high. The moduli are Voigt's averages, an upper bound. Neighbours are counted within the mean of their solid-angle shells, and their means are over the atoms. The mean bond length averages each kind of bond's median. The formation energy is from the elements' crystals and molecules, whose runs had their own cutoff and k-meshes, with no correction.", "check_against_measurements": {"summary": "Against measurements on amorphous metals, this method's mean error, and its root-mean-square error in a change, were: density 3% high and 9% (31 cases); Young's modulus 9% low and 17% (58 cases, and 2 with no value). Over amorphous materials of all sorts, they were 1% high and 2% for 50 bond lengths, and 1% high and 13% for 53 coordination numbers. No formation energy or thermal conductivity was compared. Magnetisations were compared almost only for alloys rich in Fe, Co and Ni. The spins start parallel, so a dilute alloy can keep a moment here and really be no ferromagnet, as Co₄₅Y₅₅ did, with 0.12 T.", "properties": {"density": {"bar": "missed, with an error in a change of 9%, against a bar of 5.5% and 80% for predicting no change", "least_change_taken_as_resolved": "10%"}, "Young's modulus": {"bar": "missed, with an error in a change of 17% (20% among films), against a bar of 11% and 81% for predicting no change", "least_change_taken_as_resolved": "22%"}}}, "caution": "Some of these results are doubtful; see the notes after them.", "atoms_in_the_cell": {"Mo": 72, "Si": 12, "W": 16}, "density_g_per_cm3": 10.758, "mean_coordination": 12.68, "mean_bond_length_angstrom": 2.851, "formation_energy_ev_per_atom": 0.193, "failures": ["It gave no elastic constants. The learned potential, which proposes the ions' moves, kept sliding into other minima."], "structure_from_the_learned_potential": {"cubic_cell_side_angstrom": 11.645, "positions_angstrom": {"Mo": [[0.526, 1.794, 7.981], [0.525, 4.348, 11.368], [6.217, 5.357, 6.691], [1.677, 9.177, 10.173], [3.27, 9.207, 5.871], [3.779, 4.205, 10.742], [10.602, 2.47, 9.756], [7.232, 0.568, 7.34], [10.535, 6.127, 0.765], [10.671, 5.621, 3.69], [11.294, 4.651, 8.094], [9.262, 0.219, 11.41], [3.336, 2.058, 8.494], [7.85, 5.682, 4.434], [9.457, 1.691, 2.377], [1.865, 2.164, 10.596], [0.317, 6.927, 9.963], [7.736, 8.716, 3.936], [1.968, 0.919, 6.016], [3.901, 4.888, 8.022], [1.517, 7.592, 0.79], [3.312, 8.753, 3.069], [8.164, 4.203, 8.781], [10.962, 11.205, 1.644], [11.033, 9.067, 0.082], [11.514, 3.114, 5.396], [10.749, 8.465, 2.559], [6.061, 8.545, 10.136], [8.585, 4.497, 2.043], [1.66, 10.151, 1.396], [1.904, 4.742, 4.119], [0.147, 0.919, 3.698], [1.316, 7.504, 3.947], [0.369, 6.109, 5.945], [3.363, 6.853, 10.031], [9.347, 3.481, 11.578], [2.008, 11.225, 8.261], [4.969, 4.396, 4.015], [3.426, 6.175, 5.544], [1.886, 3.925, 6.784], [9.891, 0.192, 8.352], [10.145, 7.819, 5.014], [4.868, 1.512, 2.236], [5.466, 7.446, 4.679], [4.271, 3.056, 6.103], [7.945, 10.184, 9.311], [6.295, 9.477, 7.019], [7.3, 1.92, 0.883], [2.578, 2.366, 3.964], [11.457, 3.454, 2.413], [6.223, 11.13, 11.577], [7.13, 3.205, 6.056], [5.517, 4.131, 1.154], [7.725, 6.048, 11.462], [3.739, 9.368, 8.545], [10.293, 7.449, 7.791], [8.864, 1.182, 5.044], [9.173, 8.049, 10.442], [2.957, 11.49, 3.772], [7.784, 7.046, 8.591], [2.03, 1.078, 1.386], [9.316, 5.266, 6.452], [3.554, 6.316, 2.173], [7.389, 11.411, 2.588], [4.443, 11.617, 6.537], [0.745, 10.055, 4.334], [10.91, 9.61, 9.058], [9.252, 9.911, 6.521], [5.701, 1.302, 4.719], [0.795, 9.095, 6.815], [1.914, 6.939, 7.79], [7.104, 2.879, 3.33]], "Si": [[8.694, 7.085, 2.215], [4.232, 10.839, 1.624], [7.322, 10.93, 5.182], [1.786, 4.71, 9.291], [6.798, 3.62, 10.803], [7.793, 7.54, 6.188], [9.854, 5.57, 9.971], [5.202, 6.665, 0.205], [1.08, 5.55, 1.98], [11.122, 0.125, 6.101], [9.323, 3.569, 4.383], [11.317, 1.876, 0.501]], "W": [[9.699, 10.601, 3.881], [2.908, 3.573, 1.604], [5.267, 10.205, 4.106], [5.791, 2.896, 8.538], [5.9, 8.73, 1.772], [4.806, 1.843, 11.192], [9.534, 2.559, 7.179], [8.314, 9.511, 0.943], [3.879, 8.918, 0.045], [3.165, 11.39, 10.788], [5.849, 5.617, 9.604], [7.676, 1.462, 9.797], [4.931, 7.357, 7.545], [6.315, 6.192, 2.493], [0.319, 11.591, 10.617], [5.312, 11.515, 9.058]]}}, "structure_relaxed_by_dft": {"cubic_cell_side_angstrom": 11.628, "positions_angstrom": {"Mo": [[0.543, 1.74, 7.942], [0.495, 4.332, 11.396], [6.232, 5.336, 6.725], [1.671, 9.189, 10.145], [3.215, 9.152, 5.875], [3.729, 4.167, 10.729], [10.521, 2.409, 9.73], [7.219, 0.586, 7.271], [10.502, 6.145, 0.732], [10.627, 5.64, 3.699], [11.24, 4.644, 8.071], [9.246, 0.115, 11.39], [3.354, 1.957, 8.482], [7.813, 5.658, 4.419], [9.398, 1.674, 2.33], [1.843, 2.197, 10.567], [0.311, 6.931, 9.936], [7.687, 8.688, 3.924], [1.984, 0.822, 5.988], [3.88, 4.833, 8.036], [1.547, 7.597, 0.723], [3.312, 8.713, 2.993], [8.163, 4.18, 8.73], [11.035, 11.154, 1.659], [11.05, 9.083, 0.08], [11.504, 3.14, 5.389], [10.773, 8.445, 2.559], [6.081, 8.546, 10.09], [8.543, 4.502, 2.004], [1.733, 10.142, 1.396], [1.832, 4.731, 4.125], [0.187, 0.948, 3.642], [1.318, 7.498, 4.012], [0.361, 6.109, 5.949], [3.34, 6.844, 10.067], [9.363, 3.584, 11.539], [1.951, 11.146, 8.22], [4.886, 4.373, 4.065], [3.4, 6.129, 5.573], [1.887, 3.854, 6.802], [9.888, 0.181, 8.272], [10.11, 7.822, 5.01], [4.849, 1.583, 2.173], [5.44, 7.394, 4.729], [4.337, 2.93, 6.152], [7.925, 10.196, 9.24], [6.289, 9.421, 7.012], [7.341, 1.839, 0.822], [2.615, 2.349, 3.963], [11.425, 3.467, 2.398], [6.267, 11.111, 11.599], [7.158, 3.198, 6.005], [5.495, 4.139, 1.105], [7.673, 6.11, 11.494], [3.725, 9.333, 8.527], [10.208, 7.416, 7.784], [8.766, 1.166, 4.954], [9.151, 8.093, 10.39], [2.974, 11.434, 3.768], [7.686, 6.965, 8.592], [2.005, 1.11, 1.395], [9.313, 5.248, 6.406], [3.517, 6.245, 2.19], [7.244, 11.407, 2.621], [4.5, 11.528, 6.533], [0.746, 10.057, 4.327], [10.877, 9.616, 9.044], [9.248, 9.887, 6.486], [5.643, 1.28, 4.652], [0.78, 9.072, 6.858], [1.911, 6.921, 7.793], [7.033, 2.873, 3.276]], "Si": [[8.679, 7.072, 2.249], [4.328, 10.82, 1.666], [7.274, 10.887, 5.178], [1.732, 4.715, 9.292], [6.864, 3.594, 10.787], [7.797, 7.532, 6.194], [9.787, 5.638, 9.934], [5.169, 6.663, 0.21], [1.04, 5.613, 1.999], [11.028, 0.245, 5.988], [9.302, 3.539, 4.32], [11.264, 1.872, 0.487]], "W": [[9.634, 10.588, 3.826], [2.861, 3.582, 1.63], [5.24, 10.058, 4.151], [5.789, 2.88, 8.543], [5.946, 8.68, 1.772], [4.811, 1.838, 11.147], [9.577, 2.576, 7.136], [8.361, 9.481, 0.914], [3.923, 8.924, 0.032], [3.186, 11.376, 10.806], [5.827, 5.548, 9.648], [7.676, 1.41, 9.778], [4.896, 7.302, 7.59], [6.252, 6.158, 2.508], [0.344, 11.59, 10.621], [5.318, 11.466, 9.042]]}}, "notes_on_the_results": {"known_limit": "This method's moduli of metallic glasses are probably too high for r²SCAN, because DFT's stresses are taken along the ions' moves that a learned potential proposes. "}, "run_times": ["melt and quench on the learned potential PET-MAD-S 1.6 (with VASP's single points, to correct its pressure), 6 runs (100 atoms): 3,850 to 5,964 s each on 4 vCPUs (Intel Xeon).", "r²SCAN relaxation in VASP, 6 runs (100 atoms): 1,142 to 4,565 s each on 16 vCPUs (AMD EPYC).", "r²SCAN elastic constants in VASP, 5 runs (100 atoms): 1,015 to 2,304 s each on 16 vCPUs (AMD EPYC, Intel Xeon).", "r²SCAN elastic constants in VASP, with no result: 213 s on 16 vCPUs (AMD EPYC)."]}